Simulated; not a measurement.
{"formula": "Ru3Sn7", "space_group": "Im-3m", "property": "relaxed structure and ground state", "method": {"name": "r²SCAN", "program": "ABINIT 10.8.3", "in_general": "The crystal is relaxed with density functional theory in ABINIT, a plane-wave PAW code, using r²SCAN, a meta-GGA functional, with spin. DFT starts from a learned potential's guess (PET-MAD or PET-OMat) where that lies near the starting structure, and from the starting structure too where the guess goes far. A few collinear magnetic orders are tried wherever a moment survives, and the relaxation keeps the starting symmetry unless such an order lowers it. All this is at 0 K, for perfectly ordered crystals, without zero-point energy, spin–orbit coupling, a Hubbard U or long-range dispersion forces. ABINIT's PAW files are the JTH set, which was made with PBE.", "caveats": ["Grey tin, the reference for Sn, really lies about 0.02 eV per atom below white tin, the metal (Mehl et al., arXiv:2010.07168), and r²SCAN makes that 0.13. So a metal's formation energy can be about 0.1 eV too high for each Sn atom, as our fit to measured intermetallics also finds, with a wide scatter. That changes its energy above competing phases only as far as elemental Sn is one of those competing phases."]}, "notes": ["Grey tin, the reference for Sn, really lies about 0.02 eV per atom below white tin, the metal (Mehl et al., arXiv:2010.07168), and r²SCAN makes that 0.13. So a metal's formation energy can be about 0.1 eV too high for each Sn atom, as our fit to measured intermetallics also finds, with a wide scatter. That changes its energy above competing phases only as far as elemental Sn is one of those competing phases."], "structure": {"cell": {"a": 9.405}, "sites": [["Ru", "12e", 0.3449, 0, 0], ["Sn", "12d", 0.25, 0, 0.5], ["Sn", "16f", 0.1606, 0.1606, 0.1606]], "relaxed_in": "r²SCAN", "starting_structure": "a measured one from the Crystallography Open Database", "before_relaxation": {"space_group": "Im-3m", "cell": {"a": 9.353}, "sites": [["Ru", "12e", 0.3451, 0, 0], ["Sn", "12d", 0.25, 0, 0.5], ["Sn", "16f", 0.1611, 0.1611, 0.1611]]}}, "values": {"volume_Å3_per_atom": 20.8, "density_g_per_cm3": 9.05, "formation_energy_eV_per_atom": -0.167, "band_gap_eV": 0.0, "magnetic_order": "none"}, "measured": ["Measured at an unlisted temperature: a = 9.353 Å (Eriksson and Lanner, Acta Crystallographica E, 2001; COD 2200583). The relaxed volume is 1.7% larger. In the measured cell, the relaxed fractional coordinates put every atom within 0.01 Å of its measured place."], "notes_on_the_results": {"notes": ["Relaxed Ru₃Sn₇: space group Im-3m, 20 atoms in the primitive cell, 20.80 Å³ per atom, 9.05 g/cm³", "Neighbours: Ru has 8 Sn (4 at 2.75 and 4 at 2.77 Å) and 1 Ru at 2.92 Å. Sn1 has 4 Ru at 2.77 Å and 4 Sn at 3.33 Å. Sn2 has 3 Ru at 2.75 Å and 4 Sn (1 at 2.91 and 3 at 3.02 Å).", "Formation energy: −0.167 eV per atom, from hcp Ru (space group P6_3/mmc) and grey Sn (space group Fd-3m).", "Magnetism: no moments. No lower state came from starting with parallel spins.", "Band gap (r²SCAN): none, so it is a metal. The density of states at the Fermi level, averaged over about 0.1 eV, is 0.40 per eV per atom."]}, "run_times": {"this_calculation": ["ABINIT, r²SCAN single point, 5 runs (20 atoms): from 7.0 min (5×5×5 k-mesh) to 23 min (4×4×4 k-mesh, spin-polarised, light settings) on 16 vCPUs, summing to 61 min.", "The learned potential PET-OMat, finite-difference Hessian to precondition DFT's relaxation (20 atoms): 7 s on 4 vCPUs (Intel Xeon).", "ABINIT, r²SCAN relaxation (20 atoms, 3×3×3 k-mesh, 2 steps): 9.6 min on 16 vCPUs (Intel Xeon).", "ABINIT, r²SCAN single point with band energies (20 atoms, 5×5×5 k-mesh, bands at 32 k-points): 16 min on 16 vCPUs (AMD EPYC).", "Together these used 23 vCPU-hours."]}}